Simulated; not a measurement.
{"formula": "Sr2PdPtIn4", "space_group": "Amm2", "property": "Bader charges", "method": {"name": "r²SCAN, with Bader's analysis of the density", "program": "our DFT code", "known_error": "In our tests on over 100 crystals, our DFT code's and VASP's mean charges of an element differed by 0.01 e in the median, and by about 0.3 e at most, in perchlorates, where our DFT code's match a calculation with all the electrons."}, "notes": ["A Bader charge is not an oxidation state: in a salt it's usually smaller, and in an alloy it also counts how the atoms share the space.", "Our own script averages the atoms' charges, and gives any maximum of the density on a bond between two like atoms of a non-metal or metalloid to those atoms.", "Electrons between the atoms, as in an electride, count as an atom's unless the density has a maximum there.", "The values leave out spin–orbit coupling."], "structure": {"cell": {"a": 7.938, "b": 4.508, "c": 11.015}, "sites": [["Sr", "2a", 0, 0, 0], ["Sr", "2b", 0.5, 0, 0.1197], ["Pd", "2a", 0, 0, 0.2791], ["Pt", "2b", 0.5, 0, 0.839], ["In", "4c", 0.1959, 0, 0.7123], ["In", "4c", 0.3046, 0, 0.4057]], "relaxed_in": "r²SCAN", "starting_structure": "a calculated one from the Open Quantum Materials Database"}, "values": {"mean_charges_e": {"Sr": 1.36, "Pd": -1.1, "Pt": -1.5, "In": -0.03}, "mean_basin_volumes_Å3": {"Sr": 19.7, "Pd": 24.8, "Pt": 28.0, "In": 26.2}}, "ground_state": {"method": "r²SCAN", "program": "our DFT code", "energy_above_hull_meV_per_atom": 2, "magnetic_order": "none"}, "run_times": {"this_property": ["Our DFT code, r²SCAN single point with Bader charges (8 atoms, 480 k-points): 41 s on 4 vCPUs (AMD EPYC)."]}}